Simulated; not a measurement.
{"formula": "ZnP2O6", "space_group": "Cc", "property": "second-order optical susceptibility", "method": {"name": "r²SCAN perturbation theory to third order, for the electrons at low frequency with the ions held", "program": "The DFT code, with our own scripts for the figures over directions", "known_error": "In our tests on 17 crystals with gaps over 1.5 eV in r²SCAN, a main entry was typically 15% from the one measured with infrared light and at worst 3 times it, in NaNO₂, and small entries were far rougher."}, "notes": ["The response has local fields but no excitons, and keeps r²SCAN's own gap, which is about 5.7 eV on its k-mesh, though a mesh can miss the band edges.", "d is half of χ⁽²⁾, in Voigt's notation with x along a, y along b and z normal to both. Symmetry, and Kleinman's at low frequency, gives the entries that aren't listed, and all change sign in the inverted crystal.", "A powder's d is Kurtz and Perry's root mean square over orientations, which ignores phase matching. The largest d is a size, without its sign.", "Miller's ratio is the powder's d over the cube of the mean linear susceptibility.", "r²SCAN can make the gap of an oxide of Zn far too narrow and the electrons' response too large, as in our tests it made ZnO's d₃₃ three times what Zu et al. (arXiv:2304.14532) measured.", "The remaining notes are on the crystal's structure and ground state.", "A real form can lie above another if it is made at high pressure or temperature. DFT can also misrank two forms, as r²SCAN puts rutile above anatase, and hcp Co above bcc.", "The gap in r²SCAN is typically 20 to 30% too narrow, by our tests."], "caution": "The crystal's structure or ground state is in some doubt; see the notes after the results.", "structure": {"cell": {"a": 7.658, "b": 7.628, "c": 16.346, "beta": 92.07}, "sites": [["Zn", "4a", 0, 0.0993, 0], ["Zn", "4a", 0.0896, 0.1937, 0.2155], ["P", "4a", 0.176, 0.2105, 0.7435], ["P", "4a", 0.1893, 0.4806, 0.3554], ["P", "4a", 0.4108, 0.0176, 0.9727], ["P", "4a", 0.4153, 0.2705, 0.108], ["O", "4a", 0.0016, 0.4328, 0.3895], ["O", "4a", 0.0361, 0.3027, 0.6817], ["O", "4a", 0.1177, 0.0316, 0.7657], ["O", "4a", 0.1542, 0.3242, 0.8235], ["O", "4a", 0.2195, 0.3607, 0.2857], ["O", "4a", 0.2204, 0.0371, 0.9563], ["O", "4a", 0.2331, 0.2084, 0.1201], ["O", "4a", 0.3212, 0.4926, 0.4238], ["O", "4a", 0.3515, 0.2314, 0.7088], ["O", "4a", 0.4501, 0.4618, 0.0974], ["O", "4a", 0.478, 0.1515, 0.506], ["O", "4a", 0.4881, 0.1711, 0.0307]], "relaxed_in": "r²SCAN", "starting_structure": "a measured one from the Crystallography Open Database"}, "values": {"powder_d_pm_per_V": 0.26, "largest_d_with_pump_and_harmonic_polarised_alike_pm_per_V": 0.41, "light_polarised_for_that_d": "at θ = 28° from z and φ = 0° from x", "d_pm_per_V": {"d13": 0.38, "d11": -0.34, "d32": 0.09, "d33": 0.07, "d31": -0.03, "d12": 0.0}, "refractive_indices_for_light_polarised": {"at θ = 4° from z and φ = 180° from x": 1.57, "along b": 1.576, "at θ = 86° from z and φ = 0° from x": 1.579}, "miller_ratio_pm_per_V": 0.081}, "measured": ["Measured on Zn(PO3)2 (amorphous): refractive index 1.526 (at 546.06 nm, melt-quenched glass).", "Measured on Zn(PO3)2 (amorphous): refractive index 1.526 (at 546.1 nm)."], "ground_state": {"method": "r²SCAN", "program": "dft", "energy_above_hull_meV_per_atom": 15, "magnetic_order": "none"}, "notes_on_the_results": {"notes": ["The remaining notes are on the crystal's structure and ground state.", "The crystal lies 15 meV per atom above another structure of this formula, a measured one (COD 1007095) in space group C2/c."]}, "run_times": {"this_property": ["r²SCAN DFPT Raman tensors and χ⁽²⁾ with their ground state (36 atoms, 9 k-points, 32-point k-mesh for the density and further k-points of its own for the field's response): 3.6 min on 16 vCPUs (Intel Xeon)."]}}